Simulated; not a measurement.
{"formula": "HfZn16", "space_group": "Cmcm", "property": "Bader charges", "method": {"name": "r²SCAN, with Bader's analysis of the density", "program": "our DFT code", "known_error": "In our tests on over 100 crystals, our DFT code's and VASP's mean charges of an element differed by 0.01 e in the median, and by about 0.3 e at most, in perchlorates, where our DFT code's match a calculation with all the electrons."}, "notes": ["Sites are numbered by element in the order of the structure's list, and are given only where an element's atoms differ by 0.05 e or more.", "A Bader charge is not an oxidation state: in a salt it's usually smaller, and in an alloy it also counts how the atoms share the space.", "Our own script averages the atoms' charges, and gives any maximum of the density on a bond between two like atoms of a non-metal or metalloid to those atoms.", "Electrons between the atoms, as in an electride, count as an atom's unless the density has a maximum there.", "The values leave out spin–orbit coupling."], "values": {"mean_charges_e": {"Hf": 1.37, "Zn": -0.09}, "charges_of_unlike_sites_e": {"Zn1": -0.16, "Zn2": -0.09, "Zn3": -0.08, "Zn4": -0.06, "Zn5": -0.15, "Zn6": -0.1, "Zn7": -0.03}, "mean_basin_volumes_Å3": {"Hf": 14.5, "Zn": 14.8}}, "structure": {"cell": {"a": 7.576, "b": 11.388, "c": 11.672}, "sites": [["Hf", "4c", 0, 0.0465, 0.25], ["Zn", "4a", 0, 0, 0], ["Zn", "4c", 0, 0.2912, 0.25], ["Zn", "8f", 0, 0.1769, 0.639], ["Zn", "8f", 0, 0.3787, 0.5322], ["Zn", "8g", 0.1637, 0.6463, 0.25], ["Zn", "16h", 0.1691, 0.1861, 0.0687], ["Zn", "16h", 0.1974, 0.4478, 0.135]], "relaxed_in": "r²SCAN", "starting_structure": "a calculated one from the Materials Project"}, "ground_state": {"method": "r²SCAN", "program": "our DFT code", "energy_above_hull_meV_per_atom": 6, "magnetic_order": "none"}, "run_times": {"this_property": ["Our DFT code, r²SCAN single point with Bader charges (34 atoms, 180 k-points): 65 s on 16 vCPUs (Intel Xeon)."]}}